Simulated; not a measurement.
{"formula": "RhGeO4", "space_group": "I4_1md", "property": "optical response and colour of a metal", "method": {"name": "r²SCAN", "program": "dft", "known_error": "In our tests on 21 metals, its reflectance near 633 nm missed the measured one by 4 percentage points in the median, but by 19 to 28 in copper, TiN and AuAl₂, and in an earlier test by 38 in VN."}, "notes": ["The spectrum is that of independent particles, without local fields or spin–orbit coupling. The free electrons' damping isn't calculated, but taken as 0.1 eV. The transitions between bands are smeared by 0.1 eV, and their lifetimes, which would smooth peaks and dips, are left out.", "A reflectance is a flat surface's at normal incidence, and the colour is that of its mirror reflection in daylight. They and ε are means over polarisations. The film is free-standing and has that mean ε, and the sunlight is AM1.5G. The sphere is far smaller than the wavelength, and a value for a range is a mean over photon energy. The dip is the lowest clear local minimum from 390 to 750 nm, and its place is only rough.", "These are the figures of the magnetic order that is given, and can change much with that order. The plasma energy and colour can be far off if the moments are false.", "The remaining notes are on the crystal's structure and ground state.", "Without a U, r²SCAN can turn an insulating oxide or halide with moments into a metal.", "r²SCAN can give a metal moments that are too large, or that the real one lacks, and can choose the wrong order."], "caution": "Some of these results are doubtful; see the notes after them.", "values": {"unscreened_plasma_energy_of_free_electrons_eV": null, "polarisation_of_plasmon_and_onset": "none, as they are those of the mean ε", "lowest_plasmon_eV": null, "interband_onset_eV": null, "reflectance_percent": {"450 nm": 20, "550 nm": 21, "633 nm": 20, "650 nm": 19}, "permittivity_at_633_nm": {"ε1": 6.1, "ε2": 2.3}, "dip_in_reflectance": {"wavelength_nm": 440, "reflectance_percent": 19}, "interband_ε2": {"0.5 eV": 13, "0.75 eV": 13, "1 eV": 8.8, "1.25 eV": 5.2, "1.5 eV": 2.4, "2 eV": 2.5, "3 eV": 2.7, "5 eV": 6.7}, "colour_CIELAB": {"L*": 53, "a*": -3, "b*": 0, "C*": 3}, "sunlight_absorbed_by_an_opaque_piece_percent": 76, "daylight_through_a_10_nm_film_percent": 71, "width_of_hyperbolic_range_eV": 0.0, "absorption_of_a_small_sphere_in_water_um2_per_um3": {"400 to 700 nm": 7.8, "700 to 1350 nm": 9.1}, "mean_interband_ε2_from_800_to_2500_nm": 8.3}, "structure": {"cell": {"a": 6.287, "c": 5.997}, "sites": [["Rh", "4a", 0, 0, 0], ["Ge", "4a", 0, 0, 0.4975], ["O", "8b", 0, 0.3038, 0.513], ["O", "8b", 0, 0.3075, 0.9923]], "relaxed_in": "r²SCAN", "starting_structure": "a calculated one from the Alexandria database"}, "ground_state": {"method": "r²SCAN", "program": "dft", "energy_above_hull_meV_per_atom": 23, "magnetic_order": "ferromagnetic"}, "notes_on_the_results": {"notes": ["In this method it is a semimetal, whose few free carriers depend on how the Fermi level is smeared. Their plasma energy comes out about 0.9 eV (1.0 across c and 0.7 along c), which is too rough to count as a value, and the plasmon gets none either.", "Up to 8 eV, the mean ε₂ of the transitions between bands has local peaks of 14 at 0.6 eV, 4.3 at 2.6 eV and 8.4 at 5.5 eV. It is already over 1 at 0.3 eV, the lowest energy that is looked at, so no onset is given.", "At 633 nm, depending on the polarisation, it reflects 18% across c and 24% along c, a contrast of 6 points.", "Between 0.5 and 5 eV, a small sphere of it in water absorbs with its most prominent peak at 1.27 eV, where its cross-section for each volume is 14 μm² per μm³ and ε is 0.49 + 4.4i for the polarisation that absorbs most. By 5 eV that cross-section has risen further, to 24. The sphere's plasmon needs ε₁ near −3.5 and a small ε₂.", "From 6.48 eV to 7.69 eV, ε₁ is negative for one polarisation and positive for another, and that is the widest of several such stretches. But to count as hyperbolic it has to be larger in size than ε₂ in both, and no such range is 0.05 eV wide. Within that stretch it comes nearest at 7.55 eV, where ε is 0.90 + 2.9i across c and −1.0 + 3.2i along c.", "The remaining notes are on the crystal's structure and ground state.", "The ground state leaves out spin–orbit coupling, which is strong on Rh, and can change or remove the moments, and with them the order and any gap."]}, "run_times": {"this_property": ["r²SCAN single point with independent-particle optics (12 atoms, 768 k-points, 384-point k-mesh for the optics, 107 bands, k·p interpolation between the k-points, spin-polarised): 38 s on 16 vCPUs (AMD EPYC)."]}}